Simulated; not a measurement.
{"formula": "Zr5Ru4Ag", "space_group": "P4/mmm", "property": "relaxed structure and formation energy", "method": {"name": "r²SCAN", "program": "dft", "known_error": "On alloys and other crystals with few anions or none in our tests, it missed measured formation enthalpies by 0.05 eV per atom and volumes by 1.5% on average. Its competing phases and elements may have used any of our builds. Put on one zero, their energies agreed within 0.13 meV per atom in nine of ten, but about one magnetic run in fifty ended in another state."}, "notes": ["A learned potential took the relaxation's first steps, and DFT finished it. No distortion of lower symmetry was looked for, except any that an order of spins or orbitals brings, so the crystal may be unstable against one.", "The hull is built from a list of measured and predicted phases of these elements, in the same method. Most of those were relaxed by a learned potential and then loosely by DFT, which in a few left the potential's cell as it was.", "In our tests the cohesive energies of 22 transition metals missed by 0.4 eV per atom on average, and a compound carries its elements' errors in proportion.", "The states at the Fermi level are averaged over about 0.1 eV.", "A label such as Zr1 counts that element's sites, in the structure's order.", "The formation energy is relative to ω-Zr (lower in r²SCAN than its usual form), hcp Ru and fcc Ag.", "Our list of phases has no other structure of this formula, so none was compared."], "values": {"formation_energy_eV_per_atom": -0.565, "energy_above_hull_meV_per_atom": 36, "cohesive_energy_eV_per_atom": 6.22, "band_gap_eV": 0.0, "states_at_fermi_level_per_eV_per_atom": 0.42, "unenhanced_sommerfeld_coefficient_mJ_per_K2_per_mol_of_atoms": 0.99, "density_g_per_cm3": 8.98, "volume_Å3_per_atom": 17.9, "magnetic_order": "none", "dimensions_of_bonding": 3, "is_polar": false, "nearest_neighbours_Å": {"Zr–Ru": 2.82, "Zr–Ag": 3.0}, "neighbours": {"Zr1": "8 Ru at 2.82 Å and 6 Zr (4 at 3.25 and 2 at 3.28 Å)", "Zr2": "8 Ru (4 at 2.82 and 4 at 2.83 Å) and 6 Zr (4 at 3.25 and 2 at 3.28 Å)", "Zr3": "4 Ru at 2.82 Å, 4 Ag at 3.00 Å and 5 Zr (4 at 3.25 and 1 at 3.28 Å)", "Ru1": "8 Zr at 2.82 Å and 6 Ru (4 at 3.25, 1 at 3.27 and 1 at 3.29 Å)", "Ru2": "8 Zr (4 at 2.82 and 4 at 2.83 Å) and 5 Ru (4 at 3.25 and 1 at 3.29 Å)", "Ag": "8 Zr at 3.00 Å and 4 Ag at 3.25 Å"}, "shortest_distances_of_other_pairs_Å": {"Ru–Ag": 3.56}, "lowest_mixture_of_other_formulas": [{"formula": "ZrRu", "space_group": "Pm-3m", "share_of_atoms": 0.8, "formation_energy_eV_per_atom": -0.72, "structure_is_from": "the Materials Project"}, {"formula": "ZrAg", "space_group": "P4/nmm", "share_of_atoms": 0.2, "formation_energy_eV_per_atom": -0.123, "structure_is_from": "the Materials Project"}], "energy_above_that_mixture_meV_per_atom": 36}, "structure": {"cell": {"a": 3.247, "c": 16.979}, "sites": [["Zr", "1a", 0, 0, 0], ["Zr", "2g", 0, 0, 0.1931], ["Zr", "2g", 0, 0, 0.3862], ["Ru", "2h", 0.5, 0.5, 0.0963], ["Ru", "2h", 0.5, 0.5, 0.2902], ["Ag", "1d", 0.5, 0.5, 0.5]], "relaxed_in": "r²SCAN", "before_relaxation": {"source": "a calculated one from the Alexandria database", "space_group": "P4/mmm", "cell": {"a": 3.258, "c": 17.125}, "sites": [["Zr", "1a", 0, 0, 0], ["Zr", "2g", 0, 0, 0.1929], ["Zr", "2g", 0, 0, 0.3859], ["Ru", "2h", 0.5, 0.5, 0.0963], ["Ru", "2h", 0.5, 0.5, 0.2898], ["Ag", "1d", 0.5, 0.5, 0.5]]}}, "notes_on_the_results": {"notes": ["No lower state came from starting with parallel or opposed spins."]}, "run_times": {"relaxation_and_ground_state": ["The learned potential PET-MAD, first guess at the structure, which DFT may not use (10 atoms): 13 s on 4 vCPUs (AMD EPYC).", "r²SCAN single point, 7 runs (10 atoms): from 11 s (256 k-points, light settings) to 28 s (256 k-points, spin-polarised, light settings) on 4 vCPUs (AMD EPYC), summing to 2.1 min.", "r²SCAN single point, 4 runs (20 atoms, 128 k-points, spin-polarised, light settings): 12 to 19 s each on 16 vCPUs (AMD EPYC), summing to 63 s.", "r²SCAN relaxation (10 atoms, 256 k-points, 6 steps): 13 s on 16 vCPUs (AMD EPYC).", "r²SCAN single point with band energies (10 atoms, 288 k-points, bands at 141 k-points): 12 s on 16 vCPUs (AMD EPYC).", "Together these used 33 vCPU-minutes."]}}